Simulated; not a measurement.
{"formula": "La4Mn3Sb8", "space_group": "I-42m", "property": "magnetic ground state among collinear orders", "method": {"name": "r²SCAN+rVV10", "program": "dft", "known_error": "On metals of V to Ni other than oxides and halides in our tests, it told rightly whether a magnet has a net moment or is an antiferromagnet in 82 of 96, made strong magnets' net moments 14% too large on average, and gave moments to 13 of 22 that have no magnetic order. Its competing phases and elements may have used any of our builds. Put on one zero, their energies agreed within 0.13 meV per atom in nine of ten, but about one magnetic run in fifty ended in another state."}, "notes": ["The moments are spins alone, and a site's is that within a sphere whose radius is about 0.4 of its atom's shortest bond.", "A label such as Mn1 counts that element's sites, in the structure's order.", "The values with spin–orbit coupling rest on a further run, with no atom moved and the spins started along c. All the others leave it out.", "Moments that are too large can reverse the polarisation's sign, as they do in iron.", "In our tests, without rVV10, r²SCAN made most magnetic metals' net moments too large, a few by over half. A weak moment can be several times too large, and even a large one may not be real."], "caution": "Some of these results are doubtful; see the notes after them.", "values": {"magnetic_order": "ferrimagnetic", "kind_of_order_is_decided_in_this_method": false, "net_moment_μB_per_formula_unit": 4.65, "magnetisation_T": 0.13, "site_moments_μB": {"Mn1": -3.99, "Mn2": 4.14}, "spin_polarisation_at_fermi_level_percent": -33, "with_spin_orbit": {"sizes_of_spin_moments_μB": {"Mn": {"from": 3.98, "to": 4.14}}, "net_spin_moment_μB_per_formula_unit": 4.72}, "without_it_on_the_same_k_points": {"sizes_of_spin_moments_μB": {"Mn": {"from": 3.98, "to": 4.14}}, "net_spin_moment_μB_per_formula_unit": 4.74}, "list_of_orders": [{"order": "spins opposed in all of the Mn1–Mn2 pairs at 3.10 Å, none of the Mn2–Mn2 pairs at 4.39 Å and all at 10.95 Å", "energy_meV_per_magnetic_atom": -164}, {"order": "the ground state's order (spins opposed in all of the Mn1–Mn2 pairs at 3.10 Å, none of the Mn2–Mn2 pairs at 4.39 Å and none at 10.95 Å)", "energy_meV_per_magnetic_atom": -155}, {"order": "spins opposed in half of the Mn1–Mn2 pairs at 3.10 Å, all of the Mn2–Mn2 pairs at 4.39 Å and all at 10.95 Å", "energy_meV_per_magnetic_atom": -123}, {"order": "parallel spins", "energy_meV_per_magnetic_atom": 0}]}, "structure": {"cell": {"a": 6.215, "c": 21.615}, "sites": [["La", "8i", 0.2491, 0.2491, 0.1338], ["Mn", "2a", 0, 0, 0], ["Mn", "4c", 0, 0.5, 0], ["Sb", "4d", 0, 0.5, 0.25], ["Sb", "4e", 0, 0, 0.2502], ["Sb", "8i", 0.2495, 0.2495, 0.4243]], "relaxed_in": "r²SCAN+rVV10", "starting_structure": "a calculated one from the Alexandria database"}, "ground_state": {"method": "r²SCAN+rVV10", "program": "dft", "energy_above_hull_meV_per_atom": 0}, "notes_on_the_results": {"notes": ["By their coarse meshes of k-points, the list's energies can be several meV off.", "The polarisation is averaged over about 0.1 eV, and is negative since it favours the minority spin.", "The magnetic order is undecided, since the lowest states are too close to rank with confidence. One of them has opposed spins and no net moment, and the values are for another. Spins are opposed in all of the Mn1–Mn2 pairs at 3.11 Å and in none of the Mn2–Mn2 pairs at 4.39 Å.", "This is the lowest state found from seven collinear starts. The list's distances and energies, per Mn, are from rougher runs with fewer k-points, on the structure relaxed from parallel spins. With the two compared states relaxed and with the full k-points, this state lies 176 meV per Mn below parallel spins. The order that is lowest in the list ends 0.1 meV per Mn above this one. The list leaves out further states, from −105 up."]}}